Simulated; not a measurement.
{"material": "amorphous B₀.₅Ti₀.₅O₁.₅N₀.₁₇ on 4H-SiC", "family": "amorphous insulators on GaN and silicon carbide", "design": {"channel": "4H-SiC", "host": "B", "guest": "Ti", "share": 0.5, "nitrogen": 0.1}, "what": "one periodic stack of amorphous B₀.₅Ti₀.₅O₁.₅N₀.₁₇ and 4H-SiC(0001), with two interfaces", "formula": "Ti20B20C120H24N8O70Si120", "method": "Quenched from the melt with the learned potential PET-MAD, and partly relaxed in r²SCAN with the channel's inner planes held. The barriers use this stack's line-up, HSE06 edges for the channel, and dielectric-dependent PBE0 edges for the vibrating glass. The channel is two mirrored halves, whose backs are capped with hydrogen and face each other across a gap.", "check_against_measurements": {"summary": "Barriers for holes were compared with 18 photoemission values from three groups, mostly of simple oxides on GaN. A change of insulator within one group's values was 0.63 eV off, against 1.03 eV for predicting no change, but among the metal oxides alone it was hardly better than predicting no change. Barriers for electrons failed the same check (1.6 eV off, no better than no change), and oxynitrides, the interface's own dipole and the other properties are unchecked.", "properties": {"barrier for holes": {"bar": "missed, with an error in a change of 0.63 eV, where 0.5 was allowed and predicting no change gives 1.03", "least_change_taken_as_resolved": "0.65 eV"}}, "failed": {"barrier for electrons": "an error in a change of 1.63 eV, against a bar of 0.50 and 1.60 for predicting no change"}}, "known_limit": "Against 12 measured cases on GaN and SiC, ten of this method's conduction edges were within about 0.8 eV, as often high as low. MgO's was about 3 eV too low, and that of an oxide of Al and Ti 1.5 eV too high. So a change in the barrier for electrons between insulators was no better than predicting none.", "caveats": ["By our own rule, a cell is partly crystallised if its cations' strongest Bragg peak is over half a perfect crystal's. Glassy ones have 0.15 to 0.4 of it, and some lie between.", "The hybrid's gaps of these glasses can miss those of real films by about 2 eV either way. Silica's is 9.9 eV against a measured 8.9 (Afanas'ev and Stesmans, 2000), and MgO's barriers on GaN are 2.3 eV for holes and 0.1 for electrons, against a measured 1.2 and 2.8 (Supardan and colleagues, 2019)."], "quench_ps": 13.8, "partly_crystallised": false, "strongest_bragg_peak_of_the_cations": 0.19, "barriers_ev": {"electrons": -0.251, "holes": 2.188}, "r2scan_gap_at_one_k_point_ev": 1.592, "largest_force_left_ev_angstrom": 0.955, "structure_from_learned_potential": {"lattice_angstrom": [[9.228, 5.328, 0.0], [-9.228, 5.328, 0.0], [0.0, 0.0, 43.938]], "sites_fractional": [["Si", 0.0012, 0.503, 0.626], ["Si", 0.1687, 0.8346, 0.6245], ["Si", 0.0024, 0.0082, 0.6256], ["Si", 0.1662, 0.3337, 0.6242], ["Si", 0.3366, 0.6682, 0.6213], ["Si", 0.3316, 0.1679, 0.622], ["Si", 0.4983, 0.5002, 0.6226], ["Si", 0.6685, 0.8382, 0.6236], ["Si", 0.4962, 0.9988, 0.6235], ["Si", 0.663, 0.3365, 0.6236], ["Si", 0.8356, 0.6685, 0.6264], ["Si", 0.8267, 0.1614, 0.6234], ["C", 0.1668, 0.6669, 0.6097], ["C", 0.3317, 0.0008, 0.6091], ["C", 0.1662, 0.1687, 0.6089], ["C", 0.3322, 0.4997, 0.6088], ["C", 0.5021, 0.8361, 0.6082], ["C", 0.4981, 0.335, 0.6082], ["C", 0.6684, 0.6688, 0.6109], ["C", 0.8346, 0.0005, 0.609], ["C", 0.6632, 0.1681, 0.61], ["C", 0.8343, 0.5023, 0.6109], ["C", 0.0007, 0.8366, 0.6119], ["C", 0.9966, 0.3331, 0.6114], ["Si", 0.1662, 0.6665, 0.5666], ["Si", 0.3328, 0.9998, 0.5663], ["Si", 0.1662, 0.1668, 0.5663], ["Si", 0.333, 0.4995, 0.566], ["Si", 0.5007, 0.8341, 0.5659], ["Si", 0.4996, 0.3336, 0.5659], ["Si", 0.6675, 0.6672, 0.5669], ["Si", 0.8338, 0.9999, 0.5664], ["Si", 0.6659, 0.1669, 0.5667], ["Si", 0.8338, 0.5007, 0.5672], ["Si", 0.9999, 0.834, 0.5675], ["Si", 0.9992, 0.3335, 0.5672], ["C", 0.1667, 0.5, 0.5522], ["C", 0.3333, 0.8333, 0.5522], ["C", 0.1667, 1.0, 0.5522], ["C", 0.3333, 0.3333, 0.5522], ["C", 0.5, 0.6667, 0.5522], ["C", 0.5, 0.1667, 0.5522], ["C", 0.6667, 0.5, 0.5522], ["C", 0.8333, 0.8333, 0.5522], ["C", 0.6667, 1.0, 0.5522], ["C", 0.8333, 0.3333, 0.5522], ["C", 0.0, 0.6667, 0.5522], ["C", 0.0, 0.1667, 0.5522], ["Si", 0.1667, 0.5, 0.5091], ["Si", 0.3333, 0.8333, 0.5091], ["Si", 0.1667, 1.0, 0.5091], ["Si", 0.3333, 0.3333, 0.5091], ["Si", 0.5, 0.6667, 0.5091], ["Si", 0.5, 0.1667, 0.5091], ["Si", 0.6667, 0.5, 0.5091], ["Si", 0.8333, 0.8333, 0.5091], ["Si", 0.6667, 1.0, 0.5091], ["Si", 0.8333, 0.3333, 0.5091], ["Si", 0.0, 0.6667, 0.5091], ["Si", 0.0, 0.1667, 0.5091], ["C", 0.1667, 0.6667, 0.4947], ["C", 0.3333, 0.0, 0.4947], ["C", 0.1667, 0.1667, 0.4947], ["C", 0.3333, 0.5, 0.4947], ["C", 0.5, 0.8333, 0.4947], ["C", 0.5, 0.3333, 0.4947], ["C", 0.6667, 0.6667, 0.4947], ["C", 0.8333, 0.0, 0.4947], ["C", 0.6667, 0.1667, 0.4947], ["C", 0.8333, 0.5, 0.4947], ["C", 0.0, 0.8333, 0.4947], ["C", 0.0, 0.3333, 0.4947], ["Si", 0.1667, 0.6667, 0.4518], ["Si", 0.3333, 0.0, 0.4518], ["Si", 0.1667, 0.1667, 0.4518], ["Si", 0.3333, 0.5, 0.4518], ["Si", 0.5, 0.8333, 0.4518], ["Si", 0.5, 0.3333, 0.4518], ["Si", 0.6667, 0.6667, 0.4518], ["Si", 0.8333, 0.0, 0.4518], ["Si", 0.6667, 0.1667, 0.4518], ["Si", 0.8333, 0.5, 0.4518], ["Si", 0.0, 0.8333, 0.4518], ["Si", 0.0, 0.3333, 0.4518], ["C", 1.0, 0.5, 0.4376], ["C", 0.1667, 0.8333, 0.4376], ["C", 0.0, 0.0, 0.4376], ["C", 0.1667, 0.3333, 0.4376], ["C", 0.3333, 0.6667, 0.4376], ["C", 0.3333, 0.1667, 0.4376], ["C", 0.5, 0.5, 0.4376], ["C", 0.6667, 0.8333, 0.4376], ["C", 0.5, 1.0, 0.4376], ["C", 0.6667, 0.3333, 0.4376], ["C", 0.8333, 0.6667, 0.4376], ["C", 0.8333, 0.1667, 0.4376], ["Si", 1.0, 0.5, 0.3945], ["Si", 0.1667, 0.8333, 0.3945], ["Si", 0.0, 0.0, 0.3945], ["Si", 0.1667, 0.3333, 0.3945], ["Si", 0.3333, 0.6667, 0.3945], ["Si", 0.3333, 0.1667, 0.3945], ["Si", 0.5, 0.5, 0.3945], ["Si", 0.6667, 0.8333, 0.3945], ["Si", 0.5, 1.0, 0.3945], ["Si", 0.6667, 0.3333, 0.3945], ["Si", 0.8333, 0.6667, 0.3945], ["Si", 0.8333, 0.1667, 0.3945], ["C", 0.1667, 0.6667, 0.3801], ["C", 0.3333, 0.0, 0.3801], ["C", 0.1667, 0.1667, 0.3801], ["C", 0.3333, 0.5, 0.3801], ["C", 0.5, 0.8333, 0.3801], ["C", 0.5, 0.3333, 0.3801], ["C", 0.6667, 0.6667, 0.3801], ["C", 0.8333, 0.0, 0.3801], ["C", 0.6667, 0.1667, 0.3801], ["C", 0.8333, 0.5, 0.3801], ["C", 0.0, 0.8333, 0.3801], ["C", 0.0, 0.3333, 0.3801], ["H", 0.1667, 0.6667, 0.3558], ["H", 0.3333, 0.0, 0.3558], ["H", 0.1667, 0.1667, 0.3558], ["H", 0.3333, 0.5, 0.3558], ["H", 0.5, 0.8333, 0.3558], ["H", 0.5, 0.3333, 0.3558], ["H", 0.6667, 0.6667, 0.3558], ["H", 0.8333, 0.0, 0.3558], ["H", 0.6667, 0.1667, 0.3558], ["H", 0.8333, 0.5, 0.3558], ["H", 0.0, 0.8333, 0.3558], ["H", 0.0, 0.3333, 0.3558], ["Si", 0.0034, 0.5017, 0.0008], ["Si", 0.1601, 0.8319, 0.0005], ["Si", 0.9929, 0.0028, 0.9986], ["Si", 0.1708, 0.3332, 0.9991], ["Si", 0.3266, 0.6637, 0.9997], ["Si", 0.3342, 0.1666, 0.0009], ["Si", 0.5048, 0.4985, 0.0003], ["Si", 0.6643, 0.8304, 0.0002], ["Si", 0.5028, 0.0019, 0.9981], ["Si", 0.6661, 0.3327, 0.0005], ["Si", 0.8355, 0.6717, 0.0002], ["Si", 0.8309, 0.1662, 0.0004], ["C", 0.1654, 0.6685, 0.0154], ["C", 0.3329, 0.9977, 0.0129], ["C", 0.1651, 0.1653, 0.0135], ["C", 0.3356, 0.5005, 0.0135], ["C", 0.4965, 0.8317, 0.0126], ["C", 0.5006, 0.3316, 0.0155], ["C", 0.6673, 0.6662, 0.0148], ["C", 0.8287, 0.9997, 0.0147], ["C", 0.6662, 0.1672, 0.0146], ["C", 0.8342, 0.5009, 0.0132], ["C", 0.9991, 0.8388, 0.0149], ["C", 0.0019, 0.3325, 0.0137], ["Si", 0.1665, 0.6672, 0.0577], ["Si", 0.3335, 0.9994, 0.0568], ["Si", 0.166, 0.1662, 0.0569], ["Si", 0.3337, 0.5, 0.0569], ["Si", 0.4992, 0.8332, 0.0566], ["Si", 0.5003, 0.3331, 0.0578], ["Si", 0.6669, 0.6667, 0.0574], ["Si", 0.8326, 0.9998, 0.0573], ["Si", 0.6664, 0.1665, 0.0573], ["Si", 0.8334, 0.5002, 0.0569], ["Si", 0.9998, 0.8348, 0.0573], ["Si", 0.0005, 0.333, 0.057], ["C", 0.1667, 0.5, 0.0715], ["C", 0.3333, 0.8333, 0.0715], ["C", 0.1667, 1.0, 0.0715], ["C", 0.3333, 0.3333, 0.0715], ["C", 0.5, 0.6667, 0.0715], ["C", 0.5, 0.1667, 0.0715], ["C", 0.6667, 0.5, 0.0715], ["C", 0.8333, 0.8333, 0.0715], ["C", 0.6667, 1.0, 0.0715], ["C", 0.8333, 0.3333, 0.0715], ["C", 0.0, 0.6667, 0.0715], ["C", 0.0, 0.1667, 0.0715], ["Si", 0.1667, 0.5, 0.1146], ["Si", 0.3333, 0.8333, 0.1146], ["Si", 0.1667, 1.0, 0.1146], ["Si", 0.3333, 0.3333, 0.1146], ["Si", 0.5, 0.6667, 0.1146], ["Si", 0.5, 0.1667, 0.1146], ["Si", 0.6667, 0.5, 0.1146], ["Si", 0.8333, 0.8333, 0.1146], ["Si", 0.6667, 1.0, 0.1146], ["Si", 0.8333, 0.3333, 0.1146], ["Si", 0.0, 0.6667, 0.1146], ["Si", 0.0, 0.1667, 0.1146], ["C", 0.1667, 0.6667, 0.129], ["C", 0.3333, 0.0, 0.129], ["C", 0.1667, 0.1667, 0.129], ["C", 0.3333, 0.5, 0.129], ["C", 0.5, 0.8333, 0.129], ["C", 0.5, 0.3333, 0.129], ["C", 0.6667, 0.6667, 0.129], ["C", 0.8333, 0.0, 0.129], ["C", 0.6667, 0.1667, 0.129], ["C", 0.8333, 0.5, 0.129], ["C", 0.0, 0.8333, 0.129], ["C", 0.0, 0.3333, 0.129], ["Si", 0.1667, 0.6667, 0.1719], ["Si", 0.3333, 0.0, 0.1719], ["Si", 0.1667, 0.1667, 0.1719], ["Si", 0.3333, 0.5, 0.1719], ["Si", 0.5, 0.8333, 0.1719], ["Si", 0.5, 0.3333, 0.1719], ["Si", 0.6667, 0.6667, 0.1719], ["Si", 0.8333, 0.0, 0.1719], ["Si", 0.6667, 0.1667, 0.1719], ["Si", 0.8333, 0.5, 0.1719], ["Si", 0.0, 0.8333, 0.1719], ["Si", 0.0, 0.3333, 0.1719], ["C", 1.0, 0.5, 0.1861], ["C", 0.1667, 0.8333, 0.1861], ["C", 0.0, 0.0, 0.1861], ["C", 0.1667, 0.3333, 0.1861], ["C", 0.3333, 0.6667, 0.1861], ["C", 0.3333, 0.1667, 0.1861], ["C", 0.5, 0.5, 0.1861], ["C", 0.6667, 0.8333, 0.1861], ["C", 0.5, 1.0, 0.1861], ["C", 0.6667, 0.3333, 0.1861], ["C", 0.8333, 0.6667, 0.1861], ["C", 0.8333, 0.1667, 0.1861], ["Si", 1.0, 0.5, 0.2292], ["Si", 0.1667, 0.8333, 0.2292], ["Si", 0.0, 0.0, 0.2292], ["Si", 0.1667, 0.3333, 0.2292], ["Si", 0.3333, 0.6667, 0.2292], ["Si", 0.3333, 0.1667, 0.2292], ["Si", 0.5, 0.5, 0.2292], ["Si", 0.6667, 0.8333, 0.2292], ["Si", 0.5, 1.0, 0.2292], ["Si", 0.6667, 0.3333, 0.2292], ["Si", 0.8333, 0.6667, 0.2292], ["Si", 0.8333, 0.1667, 0.2292], ["C", 0.1667, 0.6667, 0.2436], ["C", 0.3333, 0.0, 0.2436], ["C", 0.1667, 0.1667, 0.2436], ["C", 0.3333, 0.5, 0.2436], ["C", 0.5, 0.8333, 0.2436], ["C", 0.5, 0.3333, 0.2436], ["C", 0.6667, 0.6667, 0.2436], ["C", 0.8333, 0.0, 0.2436], ["C", 0.6667, 0.1667, 0.2436], ["C", 0.8333, 0.5, 0.2436], ["C", 0.0, 0.8333, 0.2436], ["C", 0.0, 0.3333, 0.2436], ["H", 0.1667, 0.6667, 0.2679], ["H", 0.3333, 0.0, 0.2679], ["H", 0.1667, 0.1667, 0.2679], ["H", 0.3333, 0.5, 0.2679], ["H", 0.5, 0.8333, 0.2679], ["H", 0.5, 0.3333, 0.2679], ["H", 0.6667, 0.6667, 0.2679], ["H", 0.8333, 0.0, 0.2679], ["H", 0.6667, 0.1667, 0.2679], ["H", 0.8333, 0.5, 0.2679], ["H", 0.0, 0.8333, 0.2679], ["H", 0.0, 0.3333, 0.2679], ["O", 0.9585, 0.1765, 0.8584], ["Ti", 0.0997, 0.1894, 0.6918], ["Ti", 0.7887, 0.895, 0.7865], ["Ti", 0.339, 0.995, 0.819], ["Ti", 0.4784, 0.3158, 0.6819], ["O", 0.4779, 0.9777, 0.6604], ["N", 0.3436, 0.6204, 0.8314], ["O", 0.2741, 0.8212, 0.8302], ["O", 0.1184, 0.3332, 0.8094], ["N", 0.4349, 0.8133, 0.776], ["O", 0.1661, 0.3295, 0.661], ["B", 0.996, 0.9837, 0.7417], ["O", 0.6577, 0.6675, 0.9074], ["O", 0.6885, 0.0025, 0.7747], ["Ti", 0.2028, 0.4466, 0.844], ["B", 0.0007, 0.7752, 0.9495], ["B", 0.5469, 0.959, 0.784], ["O", 0.4533, 0.7495, 0.7112], ["O", 0.0871, 0.2254, 0.9141], ["Ti", 0.3985, 0.8, 0.86], ["O", 0.8757, 0.9975, 0.7464], ["O", 0.6655, 0.8188, 0.9632], ["O", 0.3408, 0.8965, 0.7217], ["O", 0.261, 0.7127, 0.8853], ["N", 0.9435, 0.6078, 0.7094], ["B", 0.0454, 0.581, 0.6915], ["O", 0.5173, 0.2258, 0.7117], ["O", 0.1792, 0.334, 0.9618], ["O", 0.1498, 0.5212, 0.9193], ["O", 0.9517, 0.1035, 0.7983], ["O", 0.3562, 0.675, 0.6587], ["Ti", 0.0502, 0.1195, 0.8359], ["O", 0.3295, 0.553, 0.7573], ["B", 0.5497, 0.4089, 0.7862], ["O", 0.5398, 0.7636, 0.8759], ["N", 0.5229, 0.1983, 0.9101], ["O", 0.2914, 0.6419, 0.9629], ["O", 0.5649, 0.5801, 0.7173], ["O", 0.1768, 0.6259, 0.7048], ["O", 0.9987, 0.8251, 0.9198], ["B", 0.1582, 0.5601, 0.9488], ["O", 0.5233, 0.4827, 0.964], ["Ti", 0.4092, 0.4403, 0.7425], ["B", 0.1226, 0.5884, 0.8944], ["B", 0.016, 0.7571, 0.8947], ["N", 0.6876, 0.2376, 0.7509], ["O", 0.9374, 0.2915, 0.771], ["O", 0.8212, 0.1668, 0.9629], ["Ti", 0.8659, 0.3125, 0.8653], ["O", 0.0071, 0.516, 0.6632], ["N", 0.8584, 0.699, 0.9618], ["Ti", 0.8039, 0.1337, 0.7362], ["Ti", 0.9087, 0.1165, 0.9298], ["O", 0.4743, 0.4795, 0.7927], ["O", 0.2292, 0.9586, 0.7837], ["O", 0.6376, 0.794, 0.8113], ["B", 0.2033, 0.3067, 0.9321], ["O", 0.9307, 0.908, 0.8286], ["O", 0.5254, 0.0212, 0.9611], ["O", 0.8869, 0.5291, 0.7642], ["O", 0.451, 0.0336, 0.8637], ["B", 0.8653, 0.6683, 0.6945], ["Ti", 0.7798, 0.7969, 0.9353], ["B", 0.9283, 0.7944, 0.8441], ["Ti", 0.5119, 0.6784, 0.6816], ["O", 0.4947, 0.5011, 0.6607], ["O", 0.5184, 0.0488, 0.8009], ["O", 0.1846, 0.83, 0.6616], ["O", 0.7953, 0.1257, 0.6598], ["O", 0.1325, 0.8194, 0.9631], ["O", 0.6573, 0.3206, 0.9624], ["O", 0.8235, 0.9538, 0.9097], ["Ti", 0.6783, 0.4833, 0.8472], ["O", 0.315, 0.3291, 0.711], ["O", 0.3356, 0.1763, 0.6597], ["O", 0.6395, 0.3449, 0.6602], ["O", 0.1059, 0.7387, 0.7547], ["O", 0.0205, 0.635, 0.8995], ["O", 0.7604, 0.4066, 0.8712], ["B", 0.1159, 0.8647, 0.7674], ["O", 0.3364, 0.3481, 0.9198], ["O", 0.2582, 0.3091, 0.8557], ["N", 0.5184, 0.3452, 0.757], ["O", 0.692, 0.02, 0.7059], ["B", 0.3256, 0.2302, 0.8516], ["O", 0.4623, 0.2649, 0.8613], ["Ti", 0.4712, 0.3213, 0.939], ["O", 0.9709, 0.2236, 0.7121], ["B", 0.6941, 0.686, 0.7315], ["O", 0.0663, 0.4724, 0.8679], ["O", 0.5717, 0.5634, 0.8601], ["O", 0.0999, 0.0564, 0.7215], ["B", 0.5749, 0.266, 0.7403], ["O", 0.7971, 0.2017, 0.9056], ["B", 0.9982, 0.2469, 0.7921], ["Ti", 0.6495, 0.1759, 0.9358], ["O", 0.3478, 0.1796, 0.9638], ["O", 0.2402, 0.1017, 0.8367], ["O", 0.815, 0.7371, 0.7142], ["B", 0.7144, 0.9998, 0.676], ["O", 0.0113, 0.038, 0.6624], ["O", 0.828, 0.2972, 0.8253], ["O", 0.6458, 0.3991, 0.8062], ["O", 0.8346, 0.6546, 0.836], ["B", 0.5882, 0.6683, 0.881], ["Ti", 0.3328, 0.8316, 0.6841], ["B", 0.9725, 0.6228, 0.7427], ["O", 0.8421, 0.6692, 0.6639], ["B", 0.4799, 0.1564, 0.8792], ["O", 0.0279, 0.5103, 0.9639], ["Ti", 0.4562, 0.6568, 0.7952], ["Ti", 0.7951, 0.3492, 0.7833], ["N", 0.6624, 0.8523, 0.6635], ["Ti", 0.3157, 0.7316, 0.7424], ["O", 0.9979, 0.8866, 0.7633], ["O", 0.9687, 0.0122, 0.9617], ["O", 0.0227, 0.8255, 0.8677], ["O", 0.686, 0.7274, 0.76]]}, "structure_after_r2scan": {"lattice_angstrom": [[9.228, 5.328, 0.0], [-9.228, 5.328, 0.0], [0.0, 0.0, 43.938]], "sites_fractional": [["Si", 0.0027, 0.501, 0.6257], ["Si", 0.1703, 0.8329, 0.6244], ["Si", 0.0037, 0.0057, 0.6252], ["Si", 0.1672, 0.3318, 0.6243], ["Si", 0.3377, 0.6667, 0.621], ["Si", 0.3327, 0.1659, 0.6216], ["Si", 0.4991, 0.4978, 0.6225], ["Si", 0.6698, 0.8363, 0.6232], ["Si", 0.4978, 0.9973, 0.6232], ["Si", 0.6651, 0.3352, 0.6233], ["Si", 0.8373, 0.6667, 0.6263], ["Si", 0.8278, 0.1595, 0.6238], ["C", 0.1679, 0.6655, 0.6096], ["C", 0.333, 0.9992, 0.609], ["C", 0.1674, 0.1672, 0.6088], ["C", 0.333, 0.498, 0.6088], ["C", 0.503, 0.8347, 0.608], ["C", 0.4993, 0.3332, 0.6081], ["C", 0.6695, 0.6666, 0.6109], ["C", 0.8362, 0.9996, 0.6089], ["C", 0.665, 0.1669, 0.6101], ["C", 0.836, 0.5012, 0.6107], ["C", 0.002, 0.8348, 0.6119], ["C", 0.9975, 0.3312, 0.6116], ["Si", 0.1664, 0.6662, 0.5665], ["Si", 0.333, 0.9995, 0.5662], ["Si", 0.1663, 0.1666, 0.5663], ["Si", 0.3329, 0.499, 0.5661], ["Si", 0.5008, 0.8339, 0.5658], ["Si", 0.4997, 0.3334, 0.5658], ["Si", 0.6677, 0.6668, 0.567], ["Si", 0.834, 0.9997, 0.5664], ["Si", 0.6662, 0.1666, 0.5667], ["Si", 0.8341, 0.5004, 0.5671], ["Si", 0.0002, 0.8337, 0.5675], ["Si", 0.9992, 0.3329, 0.5673], ["C", 0.1667, 0.5, 0.5522], ["C", 0.3333, 0.8333, 0.5522], ["C", 0.1667, 1.0, 0.5522], ["C", 0.3333, 0.3333, 0.5522], ["C", 0.5, 0.6667, 0.5522], ["C", 0.5, 0.1667, 0.5522], ["C", 0.6667, 0.5, 0.5522], ["C", 0.8333, 0.8333, 0.5522], ["C", 0.6667, 1.0, 0.5522], ["C", 0.8333, 0.3333, 0.5522], ["C", 0.0, 0.6667, 0.5522], ["C", 0.0, 0.1667, 0.5522], ["Si", 0.1667, 0.5, 0.5091], ["Si", 0.3333, 0.8333, 0.5091], ["Si", 0.1667, 1.0, 0.5091], ["Si", 0.3333, 0.3333, 0.5091], ["Si", 0.5, 0.6667, 0.5091], ["Si", 0.5, 0.1667, 0.5091], ["Si", 0.6667, 0.5, 0.5091], ["Si", 0.8333, 0.8333, 0.5091], ["Si", 0.6667, 1.0, 0.5091], ["Si", 0.8333, 0.3333, 0.5091], ["Si", 0.0, 0.6667, 0.5091], ["Si", 0.0, 0.1667, 0.5091], ["C", 0.1667, 0.6667, 0.4947], ["C", 0.3333, 0.0, 0.4947], ["C", 0.1667, 0.1667, 0.4947], ["C", 0.3333, 0.5, 0.4947], ["C", 0.5, 0.8333, 0.4947], ["C", 0.5, 0.3333, 0.4947], ["C", 0.6667, 0.6667, 0.4947], ["C", 0.8333, 0.0, 0.4947], ["C", 0.6667, 0.1667, 0.4947], ["C", 0.8333, 0.5, 0.4947], ["C", 0.0, 0.8333, 0.4947], ["C", 0.0, 0.3333, 0.4947], ["Si", 0.1667, 0.6667, 0.4518], ["Si", 0.3333, 0.0, 0.4518], ["Si", 0.1667, 0.1667, 0.4518], ["Si", 0.3333, 0.5, 0.4518], ["Si", 0.5, 0.8333, 0.4518], ["Si", 0.5, 0.3333, 0.4518], ["Si", 0.6667, 0.6667, 0.4518], ["Si", 0.8333, 0.0, 0.4518], ["Si", 0.6667, 0.1667, 0.4518], ["Si", 0.8333, 0.5, 0.4518], ["Si", 0.0, 0.8333, 0.4518], ["Si", 0.0, 0.3333, 0.4518], ["C", 1.0, 0.5, 0.4376], ["C", 0.1667, 0.8333, 0.4376], ["C", 0.0, 0.0, 0.4376], ["C", 0.1667, 0.3333, 0.4376], ["C", 0.3333, 0.6667, 0.4376], ["C", 0.3333, 0.1667, 0.4376], ["C", 0.5, 0.5, 0.4376], ["C", 0.6667, 0.8333, 0.4376], ["C", 0.5, 1.0, 0.4376], ["C", 0.6667, 0.3333, 0.4376], ["C", 0.8333, 0.6667, 0.4376], ["C", 0.8333, 0.1667, 0.4376], ["Si", 1.0, 0.5, 0.3945], ["Si", 0.1667, 0.8333, 0.3945], ["Si", 0.0, 0.0, 0.3945], ["Si", 0.1667, 0.3333, 0.3945], ["Si", 0.3333, 0.6667, 0.3945], ["Si", 0.3333, 0.1667, 0.3945], ["Si", 0.5, 0.5, 0.3945], ["Si", 0.6667, 0.8333, 0.3945], ["Si", 0.5, 1.0, 0.3945], ["Si", 0.6667, 0.3333, 0.3945], ["Si", 0.8333, 0.6667, 0.3945], ["Si", 0.8333, 0.1667, 0.3945], ["C", 0.1667, 0.6667, 0.3801], ["C", 0.3333, 0.0, 0.3801], ["C", 0.1667, 0.1667, 0.3801], ["C", 0.3333, 0.5, 0.3801], ["C", 0.5, 0.8333, 0.3801], ["C", 0.5, 0.3333, 0.3801], ["C", 0.6667, 0.6667, 0.3801], ["C", 0.8333, 0.0, 0.3801], ["C", 0.6667, 0.1667, 0.3801], ["C", 0.8333, 0.5, 0.3801], ["C", 0.0, 0.8333, 0.3801], ["C", 0.0, 0.3333, 0.3801], ["H", 0.1667, 0.6667, 0.3558], ["H", 0.3333, 0.0, 0.3558], ["H", 0.1667, 0.1667, 0.3558], ["H", 0.3333, 0.5, 0.3558], ["H", 0.5, 0.8333, 0.3558], ["H", 0.5, 0.3333, 0.3558], ["H", 0.6667, 0.6667, 0.3558], ["H", 0.8333, 0.0, 0.3558], ["H", 0.6667, 0.1667, 0.3558], ["H", 0.8333, 0.5, 0.3558], ["H", 0.0, 0.8333, 0.3558], ["H", 0.0, 0.3333, 0.3558], ["Si", 0.9995, 0.5003, 0.0025], ["Si", 0.1597, 0.8318, 0.0005], ["Si", 0.9932, 0.0035, 0.9989], ["Si", 0.1682, 0.3334, 0.9994], ["Si", 0.3225, 0.6624, 0.999], ["Si", 0.3329, 0.1675, 0.0006], ["Si", 0.5036, 0.499, 0.0003], ["Si", 0.6627, 0.8298, 0.0002], ["Si", 0.5011, 0.0021, 0.9979], ["Si", 0.6646, 0.3325, 0.0006], ["Si", 0.8355, 0.671, 0.0003], ["Si", 0.8294, 0.166, 0.0005], ["C", 0.1639, 0.6686, 0.0157], ["C", 0.3318, 0.9983, 0.0126], ["C", 0.1646, 0.1662, 0.0135], ["C", 0.3341, 0.501, 0.0131], ["C", 0.4943, 0.8309, 0.012], ["C", 0.499, 0.3318, 0.0154], ["C", 0.6668, 0.6665, 0.0147], ["C", 0.8275, 0.9992, 0.0146], ["C", 0.6647, 0.1667, 0.0146], ["C", 0.8313, 0.5002, 0.014], ["C", 0.999, 0.839, 0.0148], ["C", 0.9999, 0.3316, 0.0142], ["Si", 0.1666, 0.6675, 0.0578], ["Si", 0.3332, 0.9995, 0.0566], ["Si", 0.1659, 0.1662, 0.0569], ["Si", 0.3335, 0.5002, 0.0567], ["Si", 0.4986, 0.8328, 0.0564], ["Si", 0.5, 0.333, 0.0577], ["Si", 0.6669, 0.6666, 0.0573], ["Si", 0.8324, 0.9996, 0.0572], ["Si", 0.666, 0.1663, 0.0573], ["Si", 0.8325, 0.5, 0.0573], ["Si", 0.9999, 0.8349, 0.0573], ["Si", 0.0001, 0.3325, 0.0572], ["C", 0.1667, 0.5, 0.0715], ["C", 0.3333, 0.8333, 0.0715], ["C", 0.1667, 1.0, 0.0715], ["C", 0.3333, 0.3333, 0.0715], ["C", 0.5, 0.6667, 0.0715], ["C", 0.5, 0.1667, 0.0715], ["C", 0.6667, 0.5, 0.0715], ["C", 0.8333, 0.8333, 0.0715], ["C", 0.6667, 1.0, 0.0715], ["C", 0.8333, 0.3333, 0.0715], ["C", 0.0, 0.6667, 0.0715], ["C", 0.0, 0.1667, 0.0715], ["Si", 0.1667, 0.5, 0.1146], ["Si", 0.3333, 0.8333, 0.1146], ["Si", 0.1667, 1.0, 0.1146], ["Si", 0.3333, 0.3333, 0.1146], ["Si", 0.5, 0.6667, 0.1146], ["Si", 0.5, 0.1667, 0.1146], ["Si", 0.6667, 0.5, 0.1146], ["Si", 0.8333, 0.8333, 0.1146], ["Si", 0.6667, 1.0, 0.1146], ["Si", 0.8333, 0.3333, 0.1146], ["Si", 0.0, 0.6667, 0.1146], ["Si", 0.0, 0.1667, 0.1146], ["C", 0.1667, 0.6667, 0.129], ["C", 0.3333, 0.0, 0.129], ["C", 0.1667, 0.1667, 0.129], ["C", 0.3333, 0.5, 0.129], ["C", 0.5, 0.8333, 0.129], ["C", 0.5, 0.3333, 0.129], ["C", 0.6667, 0.6667, 0.129], ["C", 0.8333, 0.0, 0.129], ["C", 0.6667, 0.1667, 0.129], ["C", 0.8333, 0.5, 0.129], ["C", 0.0, 0.8333, 0.129], ["C", 0.0, 0.3333, 0.129], ["Si", 0.1667, 0.6667, 0.1719], ["Si", 0.3333, 0.0, 0.1719], ["Si", 0.1667, 0.1667, 0.1719], ["Si", 0.3333, 0.5, 0.1719], ["Si", 0.5, 0.8333, 0.1719], ["Si", 0.5, 0.3333, 0.1719], ["Si", 0.6667, 0.6667, 0.1719], ["Si", 0.8333, 0.0, 0.1719], ["Si", 0.6667, 0.1667, 0.1719], ["Si", 0.8333, 0.5, 0.1719], ["Si", 0.0, 0.8333, 0.1719], ["Si", 0.0, 0.3333, 0.1719], ["C", 1.0, 0.5, 0.1861], ["C", 0.1667, 0.8333, 0.1861], ["C", 0.0, 0.0, 0.1861], ["C", 0.1667, 0.3333, 0.1861], ["C", 0.3333, 0.6667, 0.1861], ["C", 0.3333, 0.1667, 0.1861], ["C", 0.5, 0.5, 0.1861], ["C", 0.6667, 0.8333, 0.1861], ["C", 0.5, 1.0, 0.1861], ["C", 0.6667, 0.3333, 0.1861], ["C", 0.8333, 0.6667, 0.1861], ["C", 0.8333, 0.1667, 0.1861], ["Si", 1.0, 0.5, 0.2292], ["Si", 0.1667, 0.8333, 0.2292], ["Si", 0.0, 0.0, 0.2292], ["Si", 0.1667, 0.3333, 0.2292], ["Si", 0.3333, 0.6667, 0.2292], ["Si", 0.3333, 0.1667, 0.2292], ["Si", 0.5, 0.5, 0.2292], ["Si", 0.6667, 0.8333, 0.2292], ["Si", 0.5, 1.0, 0.2292], ["Si", 0.6667, 0.3333, 0.2292], ["Si", 0.8333, 0.6667, 0.2292], ["Si", 0.8333, 0.1667, 0.2292], ["C", 0.1667, 0.6667, 0.2436], ["C", 0.3333, 0.0, 0.2436], ["C", 0.1667, 0.1667, 0.2436], ["C", 0.3333, 0.5, 0.2436], ["C", 0.5, 0.8333, 0.2436], ["C", 0.5, 0.3333, 0.2436], ["C", 0.6667, 0.6667, 0.2436], ["C", 0.8333, 0.0, 0.2436], ["C", 0.6667, 0.1667, 0.2436], ["C", 0.8333, 0.5, 0.2436], ["C", 0.0, 0.8333, 0.2436], ["C", 0.0, 0.3333, 0.2436], ["H", 0.1667, 0.6667, 0.2679], ["H", 0.3333, 0.0, 0.2679], ["H", 0.1667, 0.1667, 0.2679], ["H", 0.3333, 0.5, 0.2679], ["H", 0.5, 0.8333, 0.2679], ["H", 0.5, 0.3333, 0.2679], ["H", 0.6667, 0.6667, 0.2679], ["H", 0.8333, 0.0, 0.2679], ["H", 0.6667, 0.1667, 0.2679], ["H", 0.8333, 0.5, 0.2679], ["H", 0.0, 0.8333, 0.2679], ["H", 0.0, 0.3333, 0.2679], ["O", 0.9409, 0.1527, 0.8567], ["Ti", 0.1073, 0.1813, 0.6911], ["Ti", 0.7936, 0.8785, 0.7854], ["Ti", 0.3648, 0.0012, 0.8225], ["Ti", 0.4826, 0.3073, 0.6817], ["O", 0.4814, 0.9759, 0.6604], ["N", 0.3694, 0.6024, 0.8292], ["O", 0.3099, 0.8317, 0.8365], ["O", 0.1097, 0.4034, 0.8097], ["N", 0.4466, 0.8063, 0.7752], ["O", 0.1703, 0.3256, 0.6611], ["B", 0.0159, 0.9784, 0.7425], ["O", 0.6532, 0.6458, 0.909], ["O", 0.7026, 0.9945, 0.7752], ["Ti", 0.2009, 0.455, 0.8459], ["B", 0.0028, 0.7684, 0.9488], ["B", 0.5581, 0.9516, 0.7835], ["O", 0.4612, 0.7432, 0.7111], ["O", 0.0776, 0.2318, 0.9139], ["Ti", 0.4153, 0.7554, 0.8559], ["O", 0.8983, 0.9968, 0.7495], ["O", 0.6636, 0.8172, 0.9631], ["O", 0.3481, 0.8894, 0.7219], ["O", 0.2676, 0.6401, 0.8789], ["N", 0.9541, 0.6087, 0.7091], ["B", 0.0526, 0.5786, 0.691], ["O", 0.5211, 0.2108, 0.7101], ["O", 0.171, 0.3335, 0.962], ["O", 0.1133, 0.5418, 0.9197], ["O", 0.0351, 0.1573, 0.8002], ["O", 0.3609, 0.6745, 0.6583], ["Ti", 0.0455, 0.0965, 0.8387], ["O", 0.3407, 0.5459, 0.7558], ["B", 0.5545, 0.3934, 0.7846], ["O", 0.575, 0.7716, 0.8756], ["N", 0.5268, 0.2169, 0.9102], ["O", 0.279, 0.6402, 0.9622], ["O", 0.571, 0.5686, 0.7167], ["O", 0.1841, 0.6204, 0.704], ["O", 0.9982, 0.8033, 0.9181], ["B", 0.1414, 0.568, 0.9493], ["O", 0.5249, 0.4877, 0.9639], ["Ti", 0.4156, 0.4272, 0.7417], ["B", 0.1146, 0.5806, 0.8898], ["B", 0.0215, 0.7697, 0.8895], ["N", 0.6952, 0.2257, 0.7495], ["O", 0.9395, 0.2802, 0.7711], ["O", 0.8181, 0.1648, 0.9628], ["Ti", 0.8486, 0.2856, 0.8647], ["O", 0.0115, 0.5128, 0.6629], ["N", 0.8614, 0.6985, 0.9617], ["Ti", 0.8175, 0.1254, 0.7371], ["Ti", 0.904, 0.1072, 0.9308], ["O", 0.478, 0.4632, 0.7908], ["O", 0.2373, 0.936, 0.7877], ["O", 0.6407, 0.7883, 0.8103], ["B", 0.1954, 0.3081, 0.9323], ["O", 0.9217, 0.8958, 0.821], ["O", 0.5211, 0.0218, 0.9606], ["O", 0.8872, 0.5205, 0.763], ["O", 0.4815, 0.0833, 0.8606], ["B", 0.8725, 0.6654, 0.6943], ["Ti", 0.7718, 0.7841, 0.9362], ["B", 0.9251, 0.7897, 0.839], ["Ti", 0.5155, 0.674, 0.681], ["O", 0.4956, 0.4961, 0.6605], ["O", 0.5305, 0.0427, 0.8], ["O", 0.1884, 0.8273, 0.6615], ["O", 0.7968, 0.1213, 0.6603], ["O", 0.134, 0.8176, 0.9628], ["O", 0.6564, 0.3218, 0.9626], ["O", 0.8279, 0.9423, 0.9107], ["Ti", 0.7024, 0.486, 0.8444], ["O", 0.3209, 0.3201, 0.71], ["O", 0.3373, 0.1723, 0.6594], ["O", 0.6438, 0.3436, 0.6599], ["O", 0.1177, 0.7219, 0.7559], ["O", 0.0625, 0.6753, 0.8818], ["O", 0.7631, 0.4035, 0.871], ["B", 0.1311, 0.8503, 0.769], ["O", 0.3278, 0.3504, 0.9199], ["O", 0.2362, 0.299, 0.8514], ["N", 0.5255, 0.3311, 0.7553], ["O", 0.7048, 0.0091, 0.7069], ["B", 0.3233, 0.2357, 0.851], ["O", 0.4595, 0.2943, 0.8629], ["Ti", 0.467, 0.3269, 0.9387], ["O", 0.9809, 0.2143, 0.7124], ["B", 0.698, 0.6749, 0.7308], ["O", 0.0395, 0.4443, 0.8696], ["O", 0.6203, 0.5874, 0.8576], ["O", 0.1123, 0.0508, 0.7211], ["B", 0.5815, 0.2514, 0.7385], ["O", 0.7817, 0.1835, 0.9055], ["B", 0.0261, 0.2787, 0.7939], ["Ti", 0.6452, 0.1764, 0.936], ["O", 0.3455, 0.1821, 0.9634], ["O", 0.2494, 0.0997, 0.8386], ["O", 0.8205, 0.7326, 0.7142], ["B", 0.7214, 0.9939, 0.6764], ["O", 0.0131, 0.0325, 0.6621], ["O", 0.8156, 0.2803, 0.8246], ["O", 0.6496, 0.3865, 0.805], ["O", 0.8664, 0.6503, 0.8304], ["B", 0.6156, 0.6708, 0.881], ["Ti", 0.3372, 0.8288, 0.6834], ["B", 0.9802, 0.6154, 0.7426], ["O", 0.8466, 0.6663, 0.6638], ["B", 0.4922, 0.1909, 0.8784], ["O", 0.0149, 0.5077, 0.9658], ["Ti", 0.4712, 0.646, 0.7917], ["Ti", 0.7987, 0.3383, 0.7823], ["N", 0.6658, 0.8477, 0.6631], ["Ti", 0.3219, 0.7245, 0.7421], ["O", 0.0171, 0.8749, 0.7619], ["O", 0.9712, 0.0139, 0.9618], ["O", 0.9929, 0.8444, 0.8664], ["O", 0.687, 0.7136, 0.7597]]}, "definitions": "The barrier for holes is the channel's valence edge less the insulator's, and that for electrons is the insulator's conduction edge less the channel's. By our own rule, the glass's valence edge passes over one filled level for every 20 anions, which in oxides usually puts it 0.2 to 0.7 eV under the highest, and with nitrogen can put it further. Its conduction edge passes over up to as many empty levels that are spread over fewer than ten atoms.", "run_times": ["r²SCAN and HSE06 on the channel's crystal (8 atoms): 8 s on 16 vCPUs (Intel Xeon).", "melt, quench and vibrations of the glass with PET-MAD, 6 runs (117 atoms): 2,244 to 2,780 s each on 4 vCPUs (AMD EPYC).", "r²SCAN relaxation of the glass in the DFT code, 6 runs (117 atoms): 202 to 978 s each on 16 vCPUs (AMD EPYC, Intel Xeon).", "levels of the glass in the DFT code, once with HSE06 and twice with dielectric-dependent PBE0, 6 runs (117 atoms): 269 to 354 s each on 16 vCPUs (AMD EPYC).", "melt and quench of the insulator on the channel with PET-MAD, 10 runs (286 atoms): 1,189 to 1,949 s each on 16 vCPUs (AMD EPYC).", "r²SCAN relaxation of the stack in the DFT code, 10 runs (382 atoms): 259 to 404 s each on 16 vCPUs (AMD EPYC, Intel Xeon)."]}